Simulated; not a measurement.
{"formula": "Mg2Pt3O8", "space_group": "C2/m", "property": "point defect", "of": {"defect": "interstitial H"}, "method": {"name": "HSE06 supercell at one k-point, with the atoms held where r²SCAN left them after a search in PBEsol, and corrected for its size", "program": "VASP 6.6.1, with our DFT code for the band gap and the permittivities, and pydefect 0.10.1 for the correction"}, "notes": ["Charges from +1 to −1 were calculated, in a supercell of 78 atoms whose images lie 9.6 Å apart. There, at one mean-value k-point, away from Γ, VASP relaxed twelve defect structures with PBEsol, and then, with r²SCAN, the best at each charge that the defect held. A relaxation stops, often at its first step in the second functional, once it is predicted to gain under 4 meV more in the first or 8 meV in the second, and that gain is counted. One that runs out of steps may have up to 50 meV left. The size correction (after Kumagai and Oba) uses a static permittivity of 7.3 to 10.3 by axis.", "Only its likeliest places were calculated, so a lower one may have been missed. Only the nearest neighbours are listed, so longer bonds may be left out.", "The remaining notes are on the crystal's structure and ground state.", "In our tests on compounds of Rh, Ir, Pd, Pt or Au with oxygen or a halogen, the gap in r²SCAN was typically 30 to 50% narrower than HSE06's, which may itself be too wide."], "caution": "Some of these results are doubtful; see the notes after them.", "values": {"host_band_gap_eV": 3.04, "stable_charges": [1, 0, -1], "transition_levels": [{"charges": "+1/0", "above_valence_band_eV": 1.97, "below_conduction_band_eV": 1.07}, {"charges": "0/-1", "above_valence_band_eV": 2.52, "below_conduction_band_eV": 0.52}]}, "structure": {"cell": {"a": 9.634, "b": 6.03, "c": 5.297, "beta": 100.75}, "sites": [["Mg", "4i", 0.2976, 0, 0.9202], ["Pt", "2a", 0, 0, 0], ["Pt", "4h", 0, 0.2516, 0.5], ["O", "4i", 0.1046, 0, 0.3645], ["O", "4i", 0.3961, 0, 0.6274], ["O", "8j", 0.1224, 0.2276, 0.8574]], "relaxed_in": "r²SCAN", "starting_structure": "a calculated one from the Alexandria database"}, "ground_state": {"method": "r²SCAN", "program": "our DFT code", "energy_above_hull_meV_per_atom": 35, "magnetic_order": "none"}, "notes_on_the_results": {"notes": ["VASP then ran HSE06 on three of the defect's structures and on the perfect cell, with the atoms held. Those are the states that were stable in r²SCAN or might become so, and the hybrid hasn't tested any other charge. The valence-band top is the perfect cell's highest level, moved by r²SCAN's step from its k-point to the true top, and the gap of 3.0 eV is HSE06's by our DFT code. These values leave out spin–orbit coupling, which widens the ground state's gap by 0.04 eV.", "As the Fermi level rises through the gap, the defect's charge goes from +1 to 0, then −1. (+1/0) lies 1.97 eV above the valence-band top and 1.07 eV below the conduction-band bottom. (0/−1) lies 2.52 eV above the valence-band top and 0.52 eV below the conduction-band bottom.", "Counting from the valence-band top, the study from r²SCAN's energies, in the same gap, has (+1/0) at 2.01 eV; (0/−1) at 2.43 eV.", "At a charge of +1, it has 1 O at 1.04 Å. At a charge of 0, with one unpaired electron and 64% of the atoms' spin on one Pt, it has 1 O at 1.00 Å. At a charge of −1, it has 1 O at 1.09 Å.", "In the study in r²SCAN, the last electron at a charge of −1 is bound hardly more deeply, if at all, than one that traps itself in the perfect crystal, which gains 0.55 eV with its self-interaction avoided. So it may belong or pass to the host, and that charge may not be stable. In such a compound of Pt, HSE06's gap may be too wide as well as too narrow, and the levels' depths err with it.", "The remaining notes are on the crystal's structure and ground state.", "Another structure of this formula, one built by analogy with a form of Ca₂Pt₃O₈, in space group R-3m, lies 8 meV per atom below the crystal."], "on_the_method": {"known_error": "This sort of defect wasn't checked systematically, but donors' levels deeper than 0.1 eV were 0.3 eV from measured ones on average, and anion vacancies' 0.5 eV."}}, "run_times": {"this_property": ["Our DFT code, r²SCAN single point (13 atoms, 72 k-points): 11 s on 4 vCPUs (Intel Xeon).", "Our DFT code, HSE06 single point with band energies (13 atoms, 75 k-points, bands at 6 k-points): 98 s on 16 vCPUs (Intel Xeon).", "Our DFT code, r²SCAN single point with band energies (13 atoms, 135 k-points, bands at 4 k-points): 14 s on 4 vCPUs (Intel Xeon).", "Our DFT code, r²SCAN DFPT Γ-point phonons, permittivity and Born charges with their ground state (13 atoms, 5×5×5 k-mesh, further k-points of its own for the field's response): 51 s on 16 vCPUs (AMD EPYC).", "pydefect, finite-size charge corrections, 14 runs: 2 to 3 s each on 4 vCPUs, summing to 29 s.", "Its runs, timed or not, include those on the perfect crystal, and the semilocal search for the defect's structures."]}}